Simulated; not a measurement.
{"formula": "CuCoAlO4", "space_group": "P4_122", "property": "electric field gradients and quadrupole couplings", "method": {"name": "r²SCAN+U (U = 3 eV on Cu and 2.3 eV on Co)", "program": "dft", "known_error": "In our tests on 74 crystals, none a known magnet or with a U, 83 quadrupole couplings lay typically 10% from the measured ones, but small ones can be far off, and in four salts with nearly degenerate d orbitals Fe's Mössbauer splittings were mostly 1.6 to 3 times too large."}, "notes": ["The gradients are for atoms at rest. Vzz is the tensor's principal value of largest size. A coupling is the size of eQVzz/h, for the isotope's tabulated quadrupole moment Q (Stone, IAEA, INDC(NDS)-0833, 2021). A site's number counts its element's sites in the structure's order.", "The remaining notes are on the crystal's structure and ground state.", "In our tests on ten oxides and oxychlorides of divalent Cu, the gap in r²SCAN with a U missed measured ones by 0.4 eV on average, and was from 1.0 too narrow to 0.4 too wide.", "r²SCAN+U can choose the wrong magnetic order, or give one to a crystal that really has none.", "Where Cu is beyond divalent, the gap and the moments can be false: r²SCAN with a U gave both to LaCuO₃, whose films are paramagnetic metals (Wang et al., arXiv:2504.07369, 2025)."], "caution": "The crystal's structure or ground state is in some doubt; see the notes after the results.", "values": {"sites": {"Cu": {"Vzz_1e21_V_per_m2": 0.9, "asymmetry": 0.01, "isotope": "63Cu", "quadrupole_coupling_size_MHz": 4.78, "highest_NQR_line_MHz": 2.39}, "Co": {"Vzz_1e21_V_per_m2": -1.7, "asymmetry": 0.59, "isotope": "59Co", "quadrupole_coupling_size_MHz": 17.3, "highest_NQR_line_MHz": 3.57}, "Al": {"Vzz_1e21_V_per_m2": -0.6, "asymmetry": 0.32, "isotope": "27Al", "quadrupole_coupling_size_MHz": 2.13, "highest_NQR_line_MHz": 0.627}, "O1": {"Vzz_1e21_V_per_m2": -4.05, "asymmetry": 0.27, "isotope": "17O", "quadrupole_coupling_size_MHz": 2.51, "highest_NQR_line_MHz": 0.741}, "O2": {"Vzz_1e21_V_per_m2": 4.03, "asymmetry": 0.5, "isotope": "17O", "quadrupole_coupling_size_MHz": 2.49, "highest_NQR_line_MHz": 0.717}}}, "structure": {"cell": {"a": 5.794, "c": 8.164}, "sites": [["Cu", "4a", 0, 0.2548, 0], ["Co", "4c", 0.2485, 0.2485, 0.375], ["Al", "4b", 0.5, 0.2546, 0], ["O", "8d", 0.0303, 0.2607, 0.7568], ["O", "8d", 0.261, 0.4802, 0.983]], "relaxed_in": "r²SCAN+U (U = 3 eV on Cu and 2.3 eV on Co)", "starting_structure": "a calculated one from the Open Quantum Materials Database"}, "ground_state": {"method": "r²SCAN+U", "program": "dft", "energy_above_hull_meV_per_atom": 52, "magnetic_order": "antiferromagnetic", "kind_of_order_is_decided_in_this_method": false}, "notes_on_the_results": {"notes": ["Among the atoms of Cu, Vzz lies along 4 different directions.", "By Löwdin's projections, Cu's d orbitals hold 9.09 electrons, and dxy + dx²−y² − (dxz + dyz)/2 − dz² is +0.02, with z along the axis of Vzz. These counts move charge from anions to cations, so they compare only between sites with like neighbours, and to about 0.03 electron. A positive imbalance makes Vzz more positive, but uneven p orbitals, which aren't counted, often outweigh it.", "The gradients are those of the magnetic state, whose order, uneven filling of the orbitals or slight distortion can give a site a gradient or an asymmetry that the structure's symmetry forbids. Where it makes a site's atoms differ, the largest is given. Vzz runs from +0.53 to +0.90 at Cu and from +3.43 to +4.03 at O2. An NQR line leaves out the hyperfine field of that order, which would split it.", "The remaining notes are on the crystal's structure and ground state.", "The magnetic order is undecided, since the lowest states are too close to rank with confidence.", "The gap depends on the order: in r²SCAN+U and on the same k-points, another state, with a net moment of 1.0 μB per formula unit, has a gap that is 0.22 eV narrower.", "The electrons with a U may settle in several states, and this is the lowest that a search found in this cell."]}, "run_times": {"this_property": ["r²SCAN+U single point with electric field gradients (56 atoms, 96 k-points, spin-polarised): 1.9 min on 16 vCPUs (AMD EPYC).", "r²SCAN+U single point (56 atoms, 96 k-points, spin-polarised): 3.1 min on 16 vCPUs (AMD EPYC).", "Together these used 81 vCPU-minutes."]}}